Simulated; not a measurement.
{"formula": "BaIrB", "space_group": "Cmce", "property": "relaxed structure and formation energy", "method": {"name": "r²SCAN", "program": "dft", "known_error": "On alloys and other crystals with few anions or none in our tests, it missed measured formation enthalpies by 0.05 eV per atom and volumes by 1.5% on average. Its competing phases and elements may have used any of our builds. Put on one zero, their energies agreed within 0.13 meV per atom in nine of ten, but about one magnetic run in fifty ended in another state."}, "notes": ["A learned potential took the relaxation's first steps, and DFT finished it. No distortion of lower symmetry was looked for, except any that an order of spins or orbitals brings, so the crystal may be unstable against one.", "The values with spin–orbit coupling rest on a further run, with no atom moved. All the others leave it out.", "The hull is built from a list of measured and predicted phases of these elements, in the same method. Most of those were relaxed by a learned potential and then loosely by DFT, which in a few left the potential's cell as it was.", "In our tests the cohesive energies of 22 transition metals missed by 0.4 eV per atom on average, and a compound carries its elements' errors in proportion.", "The states at the Fermi level are averaged over about 0.1 eV.", "The formation energy is relative to bcc Ba, fcc Ir and α-rhombohedral B."], "caution": "Some of these results are doubtful; see the notes after them.", "structure": {"cell": {"a": 10.24, "b": 7.123, "c": 7.093}, "sites": [["Ba", "8d", 0.1865, 0, 0], ["Ir", "8f", 0, 0.1378, 0.3623], ["B", "8f", 0, 0.1548, 0.6557]], "relaxed_in": "r²SCAN", "before_relaxation": {"source": "a guess, made by putting other elements into another crystal's structure, and relaxing or resizing it with learned potentials", "space_group": "Cmce", "cell": {"a": 10.199, "b": 7.125, "c": 7.11}, "sites": [["Ba", "8d", 0.1835, 0, 0], ["Ir", "8f", 0, 0.136, 0.3643], ["B", "8f", 0, 0.1557, 0.656]]}}, "values": {"formation_energy_eV_per_atom": -0.528, "energy_above_hull_meV_per_atom": 0, "cohesive_energy_eV_per_atom": 5.65, "band_gap_eV": 0.0, "states_at_fermi_level_per_eV_per_atom": 0.34, "unenhanced_sommerfeld_coefficient_mJ_per_K2_per_mol_of_atoms": 0.81, "density_g_per_cm3": 8.74, "volume_Å3_per_atom": 21.56, "magnetic_order": "none", "formation_energy_with_spin_orbit_eV_per_atom": -0.519, "band_gap_with_spin_orbit_eV": 0.0, "states_at_fermi_level_with_spin_orbit_per_eV_per_atom": 0.37, "dimensions_of_bonding": 3, "is_polar": false, "nearest_neighbours_Å": {"Ir–B": 2.08, "Ba–B": 3.29}, "neighbours": {"Ba": "6 B (2 at 3.29, 2 at 3.30 and 2 at 3.57 Å), 6 Ir (2 at 3.35, 2 at 3.36 and 2 at 3.50 Å) and 5 Ba (2 at 3.78, 2 at 3.79 and 1 at 3.82 Å)", "Ir": "3 B (2 at 2.08 and 1 at 2.09 Å), 1 Ir at 2.77 Å and 6 Ba (2 at 3.35, 2 at 3.36 and 2 at 3.50 Å) [distorted IrB₃ trigonal plane]", "B": "3 Ir (2 at 2.08 and 1 at 2.09 Å) and 6 Ba (2 at 3.29, 2 at 3.30 and 2 at 3.57 Å)"}, "lowest_mixture_of_other_formulas": [{"formula": "Ba7Ir12B12", "space_group": "R-3m", "share_of_atoms": 0.797, "formation_energy_eV_per_atom": -0.597, "structure_is_from": "the Materials Project"}, {"formula": "Ba6Ir", "space_group": "Pnma", "share_of_atoms": 0.174, "formation_energy_eV_per_atom": -0.181, "structure_is_from": "Alexandria"}, {"formula": "BaB6", "space_group": "Pm-3m", "share_of_atoms": 0.029, "formation_energy_eV_per_atom": -0.503, "structure_is_from": "the Materials Project"}], "energy_above_that_mixture_meV_per_atom": -6}, "notes_on_the_results": {"notes": ["Learned potentials relaxed some other structures of this formula and put them higher, and DFT didn't calculate them, so one may still be lower. The nearest is in space group P4/nmm, and is estimated to lie about 40 meV per atom higher.", "The relaxed crystal is itself among the listed phases, one built by analogy with a form of CaIrB.", "No lower state came from starting with parallel spins."]}, "run_times": {"relaxation_and_ground_state": ["The learned potential PET-MAD, first guess at the structure, which DFT may not use (12 atoms): 12 s on 4 vCPUs (AMD EPYC).", "r²SCAN single point, 4 runs (12 atoms): from 10 s (128 k-points, light settings) to 24 s (48 k-points, spin-polarised) on 4 vCPUs, summing to 64 s.", "r²SCAN single point (12 atoms, 384 k-points): 9 s on 16 vCPUs (AMD EPYC).", "r²SCAN relaxation (12 atoms, 144 k-points, 5 steps): 10 s on 16 vCPUs (AMD EPYC).", "r²SCAN single point with band energies (12 atoms, 192 k-points, bands at 172 k-points): 14 s on 16 vCPUs (AMD EPYC).", "r²SCAN single point with density of states (12 atoms, 64 k-points, 512-point k-mesh for the density of states): 12 s on 16 vCPUs (AMD EPYC).", "r²SCAN+SOC single point with density of states (12 atoms, 64 k-points, 512-point k-mesh for the density of states): 33 s on 16 vCPUs (AMD EPYC).", "Together these used 26 vCPU-minutes."]}}